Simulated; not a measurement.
{"material": "TaPt₃ on AlGaN₂(000-1)", "family": "contacts to nitride semiconductors", "design": {"semiconductor": "AlGaN2", "face": "(000-1)", "contact": "TaPt3"}, "name": "TaPt₃ on AlGaN₂(000-1)", "semiconductor": "AlGaN2", "semiconductor_face": "(000-1)", "contact": "TaPt3", "contact_structure": "relaxed from COD 1523695", "contact_space_group": "P2_1/m", "spin": "none, so any magnetic order is left out", "terminating_element": null, "segregated_element": null, "method": "Periodic cells of alternating semiconductor and contact, each with two interfaces and its own orientation of the contact, which takes the strain. The learned potential PET-MAD chose each cell's endings and arrangement. Our DFT code then relaxed all but the semiconductor's middle in r²SCAN (PAW, 480 eV). A barrier joins r²SCAN's Fermi level to the bulk's HSE06 band edges through the electrostatic potential in that middle, with spin–orbit coupling in the valence edge. It is the named face's, and the interface energy is the mean of that face's and the opposite one's. The interface energy is against the bulk semiconductor and the strained contact, whose strain energy is the learned potential's, at the chemical potentials given, which are in the middle of any range that is left free, and against the pure element for any added atoms. That with no reservoir has each cell at the potentials that favour it least, of those that the two crystals allow with the difference between the two mixed elements held as given. A relaxation has settled once its forces are under 0.12 eV/Å and the next step promises under 0.03 eV, or once they are under 0.35 eV/Å and two steps have gained under 0.03 eV.", "check_against_measurements": {"summary": "This method failed its comparison with measurements on such contacts. Against published electron barriers of 13 contacts on GaN and AlN, it was 1.16 eV off (root mean square), though studies of n-type and p-type layers differ by more than that among themselves. Within one study, the difference between two contacts was 1.00 eV off, which is worse than the 0.42 eV of predicting none. AlGaN₂, BN, most compounds and interface energies are unchecked. That comparison came before the search was made to favour stoichiometric faces, and a rerun of most of its cases was still worse than predicting none. The calculated gaps of GaN and AlN are 3.15 and 5.61 eV, against a measured 3.43 (Liu et al., MRS Proceedings) and 6.02 (Physical Review B 82, 075208, 2010). So these values are this method's, and aren't known to be a real contact's.", "properties": {}}, "notes": ["across this face the ordered alloy is a stack of pure planes, and each face is tried with only three of its four endings, so which parent compound's layer the contact meets, and a surplus of up to a plane, needn't be a preference", "on this polar face the barrier is rough, as the potential's slope in the semiconductor's middle is followed in a straight line to the face", "every interface is clean and at 0 K; the search lets the outer 3 to 4 Å of each crystal mix, which for a reactive metal can take up most or all of the contact, as that may be only 11 Å thick", "the search is short and can miss the lowest arrangement, and the barriers have no image lowering or band bending", "the k-mesh is shifted to leave out the zone's centre, so states at a band's very edge aren't sampled; a negative barrier means that the Fermi level lies in the band, and its size is rough", "VASP supplied the band edges' small steps from the k-mesh to the true extrema, and the spin–orbit shift", "the two mixed elements' chemical potentials differ as the energies of formation of AlN and GaN do, or as nearly as the contact allows", "in choosing the cells, any more or less N than a stoichiometric face has was priced at whichever end of the semiconductor's range of chemical potentials favours it least", "AlGaN₂ is an ordered crystal, which stands for the alloy with equal parts", "the search could add or remove outer atoms, so the element that meets the contact needn't be the one that usually ends this face"], "electron_barrier_eV": 2.24, "hole_barrier_eV": 1.94, "hse06_band_gap_eV": 4.18, "interface_energy_J_per_m2": 2.25, "interface_energy_with_no_reservoir_J_per_m2": 2.36, "values_are": "means over the cells", "cells_without_a_result": 0, "barrier_standard_error_eV": 0.16, "barrier_standard_error_is": "from the 0.27 eV by which such a contact's cells usually scatter", "chemical_potentials_against_the_elements_eV": {"Al": -2.6, "Ga": -0.65, "N": -0.65, "Ta": -1.54, "Pt": -0.51}, "cells": [{"contact_face": "(100)", "contact_strains_percent": [1.2, -2.1], "area_angstrom2": 51.4, "formula": "Al30Ga24N54Pt36Ta12", "electron_barrier_eV": 2.21, "hole_barrier_eV": 1.97, "interface_energy_J_per_m2": 2.39, "rough_electron_barrier_at_the_opposite_face_eV": 1.67, "k_mesh": [6, 4, 1], "largest_force_eV_per_angstrom": 0.057, "relaxation_settled": true, "thickest_mixed_layer_angstrom": 0.0, "contact_atoms": 48, "contact_atoms_over_3.6_angstrom_from_the_semiconductors": 32, "structure_from_the_learned_potential": {"lattice_angstrom": [[4.718, 2.724, 0.0], [-4.718, 8.172, 0.0], [1.97, 1.644, 37.915]], "species": ["Pt", "Pt", "Pt", "Ta", "Pt", "Pt", "Pt", "Pt", "Pt", "Ta", "Pt", "Pt", "Ta", "Pt", "Al", "N", "Al", "Al", "N", "Al", "Al", "N", "N", "N", "N", "Al", "Ga", "Ga", "Ga", "N", "Ga", "N", "N", "N", "N", "Ga", "N", "Ga", "Al", "Al", "Al", "Al", "Al", "Al", "N", "N", "N", "N", "N", "N", "Ga", "Ga", "Ga", "Ga", "Ga", "Ga", "N", "N", "N", "N", "N", "N", "Al", "Al", "Al", "Al", "Al", "Al", "N", "N", "N", "N", "N", "N", "Ga", "Ga", "Ga", "Ga", "Ga", "Ga", "N", "N", "N", "N", "N", "N", "Al", "Al", "Al", "Al", "Al", "Al", "N", "N", "N", "N", "N", "N", "Ga", "Ga", "Ga", "Ga", "Ga", "Ga", "N", "N", "N", "N", "N", "N", "Al", "Al", "Al", "Al", "Al", "Al", "N", "N", "N", "N", "N", "N", "Ta", "Pt", "Pt", "Pt", "Ta", "Pt", "Pt", "Pt", "Pt", "Pt", "Ta", "Pt", "Pt", "Pt", "Ta", "Pt", "Pt", "Ta", "Pt", "Pt", "Ta", "Pt", "Pt", "Pt", "Pt", "Pt", "Pt", "Ta", "Pt", "Pt", "Ta", "Pt", "Pt", "Ta"], "cartesian_positions_angstrom": [[1.872, 2.816, -15.646], [-0.485, 1.459, -15.607], [-0.454, 9.59, -15.268], [-2.831, 8.221, -15.326], [-0.444, 6.785, -15.037], [-2.786, 5.434, -15.02], [0.857, 4.447, -13.67], [-1.485, 3.062, -13.526], [0.946, 1.759, -13.117], [3.288, 3.098, -13.136], [-1.364, 8.469, -12.872], [-3.742, 7.087, -12.783], [0.969, 7.017, -12.862], [-1.344, 5.635, -12.609], [-1.546, 2.803, -10.978], [3.159, 3.552, -10.945], [1.493, 2.601, -10.781], [-4.577, 8.107, -10.68], [1.568, 6.374, -10.166], [-0.09, 5.439, -10.507], [-1.54, 8.191, -10.452], [-0.003, 3.581, -10.05], [1.57, 0.922, -9.886], [0.012, 9.123, -9.816], [-1.546, 6.412, -9.747], [-3.08, 5.618, -10.47], [0.002, 3.616, -8.071], [1.583, 0.904, -7.96], [0.001, 9.075, -7.894], [1.571, 8.135, -7.283], [-1.566, 6.369, -7.84], [-1.572, 2.756, -7.347], [1.537, 2.719, -7.3], [0.038, 5.413, -7.333], [-4.691, 8.174, -7.251], [3.145, 3.626, -7.552], [-1.583, 8.196, -7.236], [1.566, 6.359, -8.047], [1.576, 8.156, -5.378], [-1.569, 8.175, -5.355], [3.14, 5.49, -5.38], [0.016, 5.441, -5.409], [0.029, -0.015, -5.335], [1.539, 2.712, -5.362], [0.01, 9.075, -4.81], [-3.143, 9.085, -4.804], [1.57, 6.348, -4.822], [-1.564, 6.345, -4.837], [3.14, 3.64, -4.884], [-0.007, 3.634, -4.825], [0.0, 9.08, -2.846], [-3.145, 9.08, -2.846], [1.573, 6.356, -2.846], [-1.573, 6.356, -2.846], [3.145, 3.632, -2.846], [0.0, 3.632, -2.846], [1.573, 8.172, -2.178], [-1.573, 8.172, -2.178], [3.145, 5.448, -2.178], [0.0, 5.448, -2.178], [0.0, 0.0, -2.178], [1.573, 2.724, -2.178], [1.573, 8.172, -0.286], [-1.573, 8.172, -0.286], [3.145, 5.448, -0.286], [0.0, 5.448, -0.286], [0.0, 0.0, -0.286], [1.573, 2.724, -0.286], [0.0, 9.08, 0.286], [-3.145, 9.08, 0.286], [1.573, 6.356, 0.286], [-1.573, 6.356, 0.286], [3.145, 3.632, 0.286], [0.0, 3.632, 0.286], [0.0, 9.08, 2.252], [-3.145, 9.08, 2.252], [1.573, 6.356, 2.252], [-1.573, 6.356, 2.252], [3.145, 3.632, 2.252], [0.0, 3.632, 2.252], [1.573, 8.172, 2.919], [-1.573, 8.172, 2.919], [3.145, 5.448, 2.919], [0.0, 5.448, 2.919], [0.0, 0.0, 2.919], [1.573, 2.724, 2.919], [1.576, 8.173, 4.812], [-1.58, 8.182, 4.806], [3.154, 5.439, 4.807], [0.004, 5.441, 4.809], [-0.003, 0.008, 4.812], [1.574, 2.722, 4.826], [-0.005, 9.089, 5.366], [-3.157, 9.081, 5.41], [1.586, 6.343, 5.37], [-1.564, 6.366, 5.357], [3.145, 3.633, 5.424], [-0.005, 3.623, 5.405], [-0.025, 9.101, 7.311], [-1.546, 6.391, 7.3], [1.603, 6.328, 7.314], [3.146, 3.624, 7.403], [-0.004, 3.618, 7.374], [1.546, 0.913, 7.389], [-3.141, 5.45, 7.865], [0.016, 5.456, 7.955], [-1.575, 8.197, 7.996], [1.567, 2.734, 8.055], [-0.014, 10.869, 8.095], [3.144, 5.438, 8.124], [-3.088, 5.484, 9.688], [0.001, 5.47, 9.828], [-1.626, 8.212, 9.905], [1.539, 2.686, 9.962], [0.046, 10.821, 10.027], [-1.56, 2.733, 10.052], [-1.573, 6.38, 10.217], [1.542, 0.911, 10.451], [0.034, 3.714, 10.452], [1.508, 6.476, 10.487], [0.059, 8.919, 10.529], [3.15, 3.527, 10.668], [0.554, 7.586, 12.115], [-1.754, 6.199, 12.289], [0.554, 4.509, 12.549], [-1.842, 3.33, 12.688], [3.01, 3.342, 12.702], [0.713, 1.815, 12.875], [-4.026, 7.334, 13.383], [-1.687, 8.713, 13.388], [-2.801, 5.08, 14.568], [-0.404, 6.411, 14.589], [-0.398, 3.567, 14.956], [1.904, 4.958, 14.917], [-0.374, 0.839, 15.326], [2.001, 2.183, 15.374], [-2.659, 7.566, 15.78], [-0.307, 8.93, 15.797], [-1.393, 5.321, 16.925], [0.972, 6.687, 16.982], [-1.35, 2.512, 17.358], [1.016, 3.875, 17.378], [3.415, 2.459, 17.731], [1.043, 1.099, 17.784], [-3.631, 6.503, 18.169], [-1.281, 7.86, 18.17], [0.029, 5.597, 19.369], [-2.33, 4.229, 19.378], [2.411, 4.19, 19.803], [0.055, 2.828, 19.833], [2.442, 1.42, 20.204], [0.087, 0.054, 20.212], [-2.224, 6.775, 20.548], [0.132, 8.136, 20.559], [-0.904, 4.524, 21.789], [1.446, 5.88, 21.738]]}, "structure_relaxed_in_r2scan": {"lattice_angstrom": [[4.718, 2.724, 0.0], [-4.718, 8.172, 0.0], [1.921, 1.81, 37.838]], "species": ["Pt", "Pt", "Pt", "Ta", "Pt", "Pt", "Pt", "Pt", "Pt", "Ta", "Pt", "Pt", "Ta", "Pt", "Al", "N", "Al", "Al", "N", "Al", "Al", "N", "N", "N", "N", "Al", "Ga", "Ga", "Ga", "N", "Ga", "N", "N", "N", "N", "Ga", "N", "Ga", "Al", "Al", "Al", "Al", "Al", "Al", "N", "N", "N", "N", "N", "N", "Ga", "Ga", "Ga", "Ga", "Ga", "Ga", "N", "N", "N", "N", "N", "N", "Al", "Al", "Al", "Al", "Al", "Al", "N", "N", "N", "N", "N", "N", "Ga", "Ga", "Ga", "Ga", "Ga", "Ga", "N", "N", "N", "N", "N", "N", "Al", "Al", "Al", "Al", "Al", "Al", "N", "N", "N", "N", "N", "N", "Ga", "Ga", "Ga", "Ga", "Ga", "Ga", "N", "N", "N", "N", "N", "N", "Al", "Al", "Al", "Al", "Al", "Al", "N", "N", "N", "N", "N", "N", "Ta", "Pt", "Pt", "Pt", "Ta", "Pt", "Pt", "Pt", "Pt", "Pt", "Ta", "Pt", "Pt", "Pt", "Ta", "Pt", "Pt", "Ta", "Pt", "Pt", "Ta", "Pt", "Pt", "Pt", "Pt", "Pt", "Pt", "Ta", "Pt", "Pt", "Ta", "Pt", "Pt", "Ta"], "cartesian_positions_angstrom": [[1.934, 2.585, -15.64], [-0.406, 1.264, -15.6], [-0.366, 9.36, -15.256], [-2.764, 8.025, -15.264], [-0.352, 6.572, -14.966], [-2.718, 5.228, -14.929], [0.858, 4.251, -13.709], [-1.438, 2.795, -13.357], [1.017, 1.68, -12.919], [3.358, 2.828, -13.373], [-1.305, 8.283, -12.856], [-3.726, 6.977, -12.707], [1.039, 6.82, -12.756], [-1.274, 5.427, -12.561], [-1.528, 2.734, -10.757], [3.165, 3.608, -10.113], [1.551, 2.634, -10.573], [-4.596, 8.125, -10.542], [1.536, 6.384, -10.149], [-0.115, 5.414, -10.403], [-1.529, 8.194, -10.4], [0.008, 3.586, -9.947], [1.602, 0.899, -9.822], [0.011, 9.105, -9.764], [-1.564, 6.413, -9.719], [-3.104, 5.626, -10.441], [0.004, 3.605, -7.982], [1.577, 0.909, -7.897], [-0.007, 9.099, -7.854], [1.566, 8.144, -7.251], [-1.577, 6.378, -7.82], [-1.588, 2.712, -7.355], [1.588, 2.745, -7.299], [0.027, 5.431, -7.304], [-4.738, 8.208, -7.256], [3.149, 3.62, -8.051], [-1.579, 8.191, -7.197], [1.569, 6.366, -8.001], [1.57, 8.157, -5.361], [-1.576, 8.181, -5.334], [3.139, 5.442, -5.42], [0.014, 5.439, -5.393], [-0.01, 0.02, -5.37], [1.576, 2.736, -5.397], [0.007, 9.091, -4.798], [-3.15, 9.095, -4.8], [1.576, 6.344, -4.81], [-1.566, 6.347, -4.81], [3.137, 3.642, -4.81], [-0.009, 3.626, -4.829], [0.0, 9.08, -2.846], [-3.145, 9.08, -2.846], [1.573, 6.356, -2.846], [-1.573, 6.356, -2.846], [3.145, 3.632, -2.846], [0.0, 3.632, -2.846], [1.573, 8.172, -2.178], [-1.573, 8.172, -2.178], [3.145, 5.448, -2.178], [0.0, 5.448, -2.178], [0.0, 0.0, -2.178], [1.573, 2.724, -2.178], [1.573, 8.172, -0.286], [-1.573, 8.172, -0.286], [3.145, 5.448, -0.286], [0.0, 5.448, -0.286], [0.0, 0.0, -0.286], [1.573, 2.724, -0.286], [0.0, 9.08, 0.286], [-3.145, 9.08, 0.286], [1.573, 6.356, 0.286], [-1.573, 6.356, 0.286], [3.145, 3.632, 0.286], [0.0, 3.632, 0.286], [0.0, 9.08, 2.252], [-3.145, 9.08, 2.252], [1.573, 6.356, 2.252], [-1.573, 6.356, 2.252], [3.145, 3.632, 2.252], [0.0, 3.632, 2.252], [1.573, 8.172, 2.919], [-1.573, 8.172, 2.919], [3.145, 5.448, 2.919], [0.0, 5.448, 2.919], [0.0, 0.0, 2.919], [1.573, 2.724, 2.919], [1.574, 8.173, 4.814], [-1.582, 8.182, 4.808], [3.152, 5.439, 4.809], [0.003, 5.443, 4.812], [-0.004, 0.007, 4.813], [1.572, 2.724, 4.828], [-0.007, 9.089, 5.363], [-3.158, 9.082, 5.404], [1.587, 6.345, 5.365], [-1.565, 6.366, 5.356], [3.146, 3.632, 5.417], [-0.006, 3.624, 5.4], [-0.026, 9.097, 7.315], [-1.552, 6.392, 7.306], [1.605, 6.325, 7.315], [3.15, 3.624, 7.4], [-0.005, 3.621, 7.373], [1.544, 0.914, 7.386], [-3.144, 5.445, 7.86], [0.014, 5.46, 7.944], [-1.582, 8.198, 7.99], [1.57, 2.736, 8.043], [-0.012, 10.868, 8.086], [3.149, 5.435, 8.11], [-3.09, 5.478, 9.692], [0.002, 5.485, 9.824], [-1.622, 8.212, 9.909], [1.534, 2.697, 9.952], [0.046, 10.805, 10.026], [-1.556, 2.745, 10.047], [-1.578, 6.381, 10.206], [1.531, 0.927, 10.453], [0.04, 3.73, 10.442], [1.523, 6.467, 10.468], [0.058, 8.915, 10.501], [3.151, 3.522, 10.654], [0.559, 7.59, 12.137], [-1.771, 6.174, 12.281], [0.548, 4.481, 12.514], [-1.848, 3.313, 12.689], [3.015, 3.324, 12.674], [0.759, 1.756, 12.787], [-4.028, 7.319, 13.373], [-1.674, 8.685, 13.374], [-2.811, 5.057, 14.552], [-0.402, 6.381, 14.56], [-0.39, 3.523, 14.919], [1.874, 4.894, 14.883], [-0.373, 0.832, 15.299], [1.99, 2.147, 15.362], [-2.64, 7.517, 15.764], [-0.3, 8.9, 15.775], [-1.377, 5.286, 16.873], [0.984, 6.654, 16.942], [-1.345, 2.467, 17.318], [1.034, 3.828, 17.358], [3.427, 2.419, 17.688], [1.059, 1.047, 17.759], [-3.617, 6.459, 18.149], [-1.262, 7.818, 18.147], [0.043, 5.555, 19.336], [-2.315, 4.186, 19.344], [2.429, 4.164, 19.748], [0.077, 2.788, 19.783], [2.455, 1.377, 20.16], [0.111, 0.014, 20.17], [-2.191, 6.701, 20.515], [0.137, 8.104, 20.578], [-0.874, 4.484, 21.732], [1.441, 5.868, 21.712]]}}, {"contact_face": "(001)", "contact_strains_percent": [-2.1, -3.6], "area_angstrom2": 51.4, "formula": "Al30Ga24N54Pt46Ta16", "electron_barrier_eV": 2.16, "hole_barrier_eV": 2.03, "interface_energy_J_per_m2": 1.96, "rough_electron_barrier_at_the_opposite_face_eV": 1.97, "k_mesh": [6, 4, 1], "largest_force_eV_per_angstrom": 0.126, "relaxation_settled": true, "thickest_mixed_layer_angstrom": 0.0, "contact_atoms": 62, "contact_atoms_over_3.6_angstrom_from_the_semiconductors": 48, "structure_from_the_learned_potential": {"lattice_angstrom": [[4.718, 2.724, 0.0], [-4.718, 8.172, 0.0], [-0.966, 1.395, 42.011]], "species": ["Pt", "Ta", "Pt", "Pt", "Pt", "Ta", "Pt", "Pt", "Ta", "Pt", "Pt", "Pt", "Pt", "Pt", "Ta", "Pt", "N", "Al", "Al", "Al", "Al", "Al", "Al", "N", "N", "N", "N", "N", "Ga", "Ga", "Ga", "Ga", "Ga", "Ga", "N", "N", "N", "N", "N", "N", "Al", "Al", "Al", "Al", "Al", "Al", "N", "N", "N", "N", "N", "N", "Ga", "Ga", "Ga", "Ga", "Ga", "Ga", "N", "N", "N", "N", "N", "N", "Al", "Al", "Al", "Al", "Al", "Al", "N", "N", "N", "N", "N", "N", "Ga", "Ga", "Ga", "Ga", "Ga", "Ga", "N", "N", "N", "N", "N", "N", "Al", "Al", "Al", "Al", "Al", "Al", "N", "N", "N", "N", "N", "N", "Ga", "Ga", "Ga", "Ga", "Ga", "Ga", "N", "N", "N", "N", "N", "N", "Al", "Al", "Al", "Al", "Al", "Al", "N", "N", "N", "N", "N", "N", "Pt", "Pt", "Pt", "Pt", "Ta", "Ta", "Pt", "Pt", "Pt", "Ta", "Pt", "Pt", "Pt", "Ta", "Ta", "Ta", "Pt", "Pt", "Pt", "Pt", "Pt", "Pt", "Pt", "Pt", "Ta", "Ta", "Pt", "Pt", "Pt", "Pt", "Pt", "Pt", "Pt", "Pt", "Ta", "Ta", "Pt", "Pt", "Pt", "Pt", "Pt", "Pt", "Pt", "Pt", "Ta", "Ta"], "cartesian_positions_angstrom": [[1.487, 6.123, -15.491], [-3.226, 8.835, -15.431], [-0.875, 2.065, -15.465], [1.452, 3.404, -15.466], [-0.887, 10.199, -15.386], [-0.874, 4.771, -15.405], [-0.875, 7.493, -15.378], [-3.239, 6.141, -15.364], [2.202, 4.796, -13.328], [-0.13, 0.73, -13.069], [-2.431, 7.544, -13.032], [-2.515, 4.773, -13.008], [2.213, 2.151, -12.977], [-0.094, 6.107, -12.976], [-0.105, 8.934, -12.98], [-0.23, 3.379, -12.733], [-0.035, 9.033, -10.726], [-0.011, 0.073, -10.698], [-1.716, 8.108, -10.68], [-3.061, 5.377, -10.672], [1.569, 2.721, -10.576], [0.015, 5.441, -10.563], [-1.485, 2.783, -10.493], [3.154, 3.649, -9.954], [-1.587, 6.348, -9.93], [1.6, 6.346, -9.919], [1.546, 0.895, -9.921], [0.053, 3.66, -9.841], [-1.561, 6.345, -7.988], [1.566, 0.922, -7.985], [3.133, 3.641, -7.98], [1.578, 6.336, -7.961], [0.016, 3.639, -7.901], [-0.003, 9.075, -7.608], [-1.599, 8.157, -7.297], [-3.125, 5.437, -7.293], [-0.002, 0.019, -7.297], [3.148, 5.443, -7.283], [1.59, 2.713, -7.28], [-0.003, 5.466, -7.276], [1.598, 8.152, -5.36], [-1.598, 8.157, -5.363], [3.148, 5.446, -5.383], [0.005, 5.449, -5.379], [-0.005, 0.029, -5.362], [1.578, 2.727, -5.382], [-0.001, 9.078, -4.867], [-3.147, 9.08, -4.816], [1.576, 6.352, -4.815], [-1.572, 6.353, -4.814], [3.145, 3.633, -4.814], [0.002, 3.631, -4.823], [0.0, 9.08, -2.846], [-3.145, 9.08, -2.846], [1.573, 6.356, -2.846], [-1.573, 6.356, -2.846], [3.145, 3.632, -2.846], [0.0, 3.632, -2.846], [1.573, 8.172, -2.178], [-1.573, 8.172, -2.178], [3.145, 5.448, -2.178], [0.0, 5.448, -2.178], [0.0, 0.0, -2.178], [1.573, 2.724, -2.178], [1.573, 8.172, -0.286], [-1.573, 8.172, -0.286], [3.145, 5.448, -0.286], [0.0, 5.448, -0.286], [0.0, 0.0, -0.286], [1.573, 2.724, -0.286], [0.0, 9.08, 0.286], [-3.145, 9.08, 0.286], [1.573, 6.356, 0.286], [-1.573, 6.356, 0.286], [3.145, 3.632, 0.286], [0.0, 3.632, 0.286], [0.0, 9.08, 2.252], [-3.145, 9.08, 2.252], [1.573, 6.356, 2.252], [-1.573, 6.356, 2.252], [3.145, 3.632, 2.252], [0.0, 3.632, 2.252], [1.573, 8.172, 2.919], [-1.573, 8.172, 2.919], [3.145, 5.448, 2.919], [0.0, 5.448, 2.919], [0.0, 0.0, 2.919], [1.573, 2.724, 2.919], [1.572, 8.172, 4.812], [-1.572, 8.172, 4.805], [3.149, 5.45, 4.81], [0.002, 5.449, 4.811], [-0.0, -0.002, 4.812], [1.575, 2.725, 4.811], [-0.006, 9.076, 5.399], [-3.142, 9.076, 5.388], [1.574, 6.357, 5.386], [-1.574, 6.36, 5.388], [3.147, 3.632, 5.387], [0.003, 3.633, 5.39], [-3.142, 9.077, 7.342], [-1.573, 6.363, 7.342], [3.147, 3.639, 7.344], [1.58, 6.356, 7.343], [0.0, 3.632, 7.352], [-0.009, 9.076, 7.36], [-1.572, 2.725, 8.011], [-0.006, 5.462, 8.006], [1.58, 2.712, 8.01], [-4.711, 8.175, 8.008], [-3.14, 5.456, 8.006], [-1.587, 8.167, 8.07], [4.683, 2.709, 9.882], [1.545, 8.151, 9.88], [1.586, 2.754, 9.897], [0.039, 5.439, 9.893], [-1.561, 2.729, 9.923], [-1.585, 8.167, 9.964], [0.023, 3.638, 10.372], [3.15, 3.636, 10.399], [1.582, 6.358, 10.396], [-0.019, 9.068, 10.405], [-1.57, 6.333, 10.572], [1.545, 0.919, 10.585], [0.548, 9.356, 12.429], [0.138, 3.826, 12.482], [1.5, 6.388, 12.529], [3.11, 3.545, 12.53], [-1.656, 5.804, 12.532], [1.032, 1.063, 12.555], [-2.602, 7.591, 14.364], [2.115, 2.103, 14.763], [-0.248, 6.225, 14.759], [2.09, 4.842, 14.825], [-0.27, 0.729, 14.933], [-2.637, 4.839, 14.924], [-0.271, 3.455, 15.01], [-0.259, 8.932, 14.963], [-1.037, 4.785, 17.199], [-3.385, 8.866, 17.187], [1.316, 6.109, 17.223], [-1.032, 10.195, 17.229], [-1.065, 7.496, 17.166], [1.338, 3.409, 17.237], [-3.396, 6.161, 17.201], [-1.03, 2.06, 17.253], [-2.63, 7.516, 19.512], [-0.265, 3.431, 19.541], [-0.274, 8.879, 19.528], [2.083, 4.805, 19.536], [-2.629, 4.796, 19.578], [-0.268, 0.71, 19.578], [-0.273, 6.163, 19.576], [2.092, 2.072, 19.58], [-1.847, 8.881, 21.874], [0.513, 4.796, 21.873], [-4.202, 7.522, 21.875], [-1.843, 3.436, 21.878], [-1.842, 6.156, 21.924], [0.521, 2.064, 21.928], [0.509, 7.53, 21.924], [2.872, 3.439, 21.923], [-3.437, 6.2, 24.229], [-1.069, 2.09, 24.222], [-1.078, 7.559, 24.229], [1.293, 3.456, 24.217], [1.274, 0.76, 24.268], [-1.095, 4.859, 24.235], [3.643, 2.108, 24.299], [1.287, 6.184, 24.222]]}, "structure_relaxed_in_r2scan": {"lattice_angstrom": [[4.718, 2.724, 0.0], [-4.718, 8.172, 0.0], [-0.858, 1.466, 42.016]], "species": ["Pt", "Ta", "Pt", "Pt", "Pt", "Ta", "Pt", "Pt", "Ta", "Pt", "Pt", "Pt", "Pt", "Pt", "Ta", "Pt", "N", "Al", "Al", "Al", "Al", "Al", "Al", "N", "N", "N", "N", "N", "Ga", "Ga", "Ga", "Ga", "Ga", "Ga", "N", "N", "N", "N", "N", "N", "Al", "Al", "Al", "Al", "Al", "Al", "N", "N", "N", "N", "N", "N", "Ga", "Ga", "Ga", "Ga", "Ga", "Ga", "N", "N", "N", "N", "N", "N", "Al", "Al", "Al", "Al", "Al", "Al", "N", "N", "N", "N", "N", "N", "Ga", "Ga", "Ga", "Ga", "Ga", "Ga", "N", "N", "N", "N", "N", "N", "Al", "Al", "Al", "Al", "Al", "Al", "N", "N", "N", "N", "N", "N", "Ga", "Ga", "Ga", "Ga", "Ga", "Ga", "N", "N", "N", "N", "N", "N", "Al", "Al", "Al", "Al", "Al", "Al", "N", "N", "N", "N", "N", "N", "Pt", "Pt", "Pt", "Pt", "Ta", "Ta", "Pt", "Pt", "Pt", "Ta", "Pt", "Pt", "Pt", "Ta", "Ta", "Ta", "Pt", "Pt", "Pt", "Pt", "Pt", "Pt", "Pt", "Pt", "Ta", "Ta", "Pt", "Pt", "Pt", "Pt", "Pt", "Pt", "Pt", "Pt", "Ta", "Ta", "Pt", "Pt", "Pt", "Pt", "Pt", "Pt", "Pt", "Pt", "Ta", "Ta"], "cartesian_positions_angstrom": [[1.421, 6.057, -15.474], [-3.29, 8.77, -15.379], [-0.951, 1.981, -15.429], [1.387, 3.341, -15.418], [-0.949, 10.132, -15.417], [-0.942, 4.685, -15.362], [-0.942, 7.437, -15.387], [-3.305, 6.091, -15.384], [2.124, 4.777, -13.295], [-0.168, 0.642, -12.962], [-2.458, 7.54, -12.901], [-2.608, 4.816, -12.937], [2.133, 2.131, -12.893], [-0.159, 6.065, -12.941], [-0.198, 8.894, -13.204], [-0.325, 3.35, -12.892], [-0.026, 9.064, -10.049], [-0.003, 0.043, -10.544], [-1.669, 8.139, -10.515], [-3.11, 5.414, -10.546], [1.607, 2.704, -10.496], [0.004, 5.472, -10.506], [-1.502, 2.778, -10.431], [3.152, 3.67, -9.894], [-1.58, 6.343, -9.874], [1.598, 6.341, -9.881], [1.55, 0.91, -9.849], [0.058, 3.66, -9.873], [-1.572, 6.354, -7.93], [1.569, 0.911, -7.916], [3.148, 3.643, -7.93], [1.579, 6.354, -7.925], [0.022, 3.643, -7.909], [-0.006, 9.077, -8.005], [-1.56, 8.178, -7.288], [-3.162, 5.457, -7.292], [-0.005, -0.019, -7.29], [3.159, 5.457, -7.263], [1.584, 2.728, -7.256], [0.004, 5.456, -7.259], [1.567, 8.178, -5.389], [-1.566, 8.176, -5.388], [3.151, 5.452, -5.372], [0.002, 5.452, -5.371], [-0.0, -0.008, -5.388], [1.578, 2.726, -5.37], [-0.0, 9.08, -4.805], [-3.145, 9.076, -4.813], [1.576, 6.362, -4.807], [-1.576, 6.359, -4.812], [3.152, 3.633, -4.805], [0.005, 3.635, -4.801], [0.0, 9.08, -2.846], [-3.145, 9.08, -2.846], [1.573, 6.356, -2.846], [-1.573, 6.356, -2.846], [3.145, 3.632, -2.846], [0.0, 3.632, -2.846], [1.573, 8.172, -2.178], [-1.573, 8.172, -2.178], [3.145, 5.448, -2.178], [0.0, 5.448, -2.178], [0.0, 0.0, -2.178], [1.573, 2.724, -2.178], [1.573, 8.172, -0.286], [-1.573, 8.172, -0.286], [3.145, 5.448, -0.286], [0.0, 5.448, -0.286], [0.0, 0.0, -0.286], [1.573, 2.724, -0.286], [0.0, 9.08, 0.286], [-3.145, 9.08, 0.286], [1.573, 6.356, 0.286], [-1.573, 6.356, 0.286], [3.145, 3.632, 0.286], [0.0, 3.632, 0.286], [0.0, 9.08, 2.252], [-3.145, 9.08, 2.252], [1.573, 6.356, 2.252], [-1.573, 6.356, 2.252], [3.145, 3.632, 2.252], [0.0, 3.632, 2.252], [1.573, 8.172, 2.919], [-1.573, 8.172, 2.919], [3.145, 5.448, 2.919], [0.0, 5.448, 2.919], [0.0, 0.0, 2.919], [1.573, 2.724, 2.919], [1.567, 8.171, 4.815], [-1.575, 8.169, 4.808], [3.145, 5.446, 4.814], [-0.002, 5.446, 4.813], [-0.004, -0.006, 4.815], [1.571, 2.721, 4.813], [-0.009, 9.073, 5.399], [-3.145, 9.073, 5.386], [1.57, 6.356, 5.379], [-1.577, 6.358, 5.386], [3.144, 3.627, 5.381], [0.001, 3.631, 5.383], [-3.145, 9.068, 7.345], [-1.58, 6.36, 7.345], [3.143, 3.629, 7.344], [1.572, 6.353, 7.341], [-0.004, 3.626, 7.35], [-0.015, 9.069, 7.367], [-1.578, 2.719, 7.985], [-0.011, 5.455, 7.994], [1.575, 2.704, 7.999], [-4.716, 8.168, 8.003], [-3.145, 5.448, 8.002], [-1.592, 8.16, 8.071], [4.67, 2.707, 9.888], [1.543, 8.136, 9.887], [1.578, 2.751, 9.897], [0.036, 5.429, 9.889], [-1.571, 2.72, 9.897], [-1.588, 8.163, 9.981], [0.006, 3.626, 10.351], [3.138, 3.638, 10.385], [1.578, 6.344, 10.388], [-0.012, 9.069, 10.412], [-1.57, 6.318, 10.576], [1.535, 0.922, 10.593], [0.566, 9.322, 12.425], [0.078, 3.79, 12.468], [1.522, 6.381, 12.529], [3.126, 3.665, 12.533], [-1.618, 5.787, 12.544], [0.986, 1.05, 12.556], [-2.598, 7.631, 14.369], [2.121, 2.123, 14.73], [-0.238, 6.268, 14.763], [2.102, 4.887, 14.823], [-0.261, 0.758, 14.959], [-2.62, 4.887, 14.9], [-0.255, 3.491, 15.002], [-0.261, 8.983, 14.975], [-1.018, 4.837, 17.201], [-3.35, 8.901, 17.176], [1.345, 6.133, 17.21], [-1.01, 10.226, 17.256], [-1.037, 7.537, 17.188], [1.365, 3.445, 17.222], [-3.38, 6.198, 17.21], [-1.015, 2.101, 17.244], [-2.598, 7.546, 19.513], [-0.227, 3.458, 19.519], [-0.24, 8.908, 19.533], [2.111, 4.834, 19.519], [-2.597, 4.828, 19.587], [-0.234, 0.748, 19.595], [-0.246, 6.19, 19.599], [2.117, 2.099, 19.6], [-1.804, 8.9, 21.879], [0.554, 4.815, 21.878], [-4.17, 7.534, 21.874], [-1.812, 3.447, 21.873], [-1.807, 6.174, 21.938], [0.552, 2.086, 21.948], [0.548, 7.547, 21.941], [2.907, 3.46, 21.942], [-3.397, 6.214, 24.237], [-1.035, 2.113, 24.244], [-1.041, 7.566, 24.238], [1.316, 3.479, 24.236], [1.303, 0.792, 24.271], [-1.066, 4.88, 24.259], [3.675, 2.123, 24.285], [1.32, 6.205, 24.26]]}}, {"contact_face": "(10-1)", "contact_strains_percent": [-2.1, -2.7], "area_angstrom2": 51.4, "formula": "Al30Ga24N54Pt31Ta11", "electron_barrier_eV": 2.36, "hole_barrier_eV": 1.82, "interface_energy_J_per_m2": 2.4, "rough_electron_barrier_at_the_opposite_face_eV": 0.79, "k_mesh": [6, 4, 1], "largest_force_eV_per_angstrom": 0.045, "relaxation_settled": true, "thickest_mixed_layer_angstrom": 0.0, "contact_atoms": 42, "contact_atoms_over_3.6_angstrom_from_the_semiconductors": 27, "structure_from_the_learned_potential": {"lattice_angstrom": [[4.718, 2.724, 0.0], [-4.718, 8.172, 0.0], [2.571, -0.024, 36.155]], "species": ["Ta", "Pt", "Pt", "Pt", "Ta", "Pt", "Ta", "Pt", "Pt", "Pt", "Pt", "Ta", "Pt", "Pt", "N", "Al", "Al", "Al", "Al", "Al", "Al", "N", "N", "N", "N", "N", "Ga", "Ga", "Ga", "Ga", "Ga", "N", "N", "N", "N", "Ga", "N", "N", "Al", "Al", "Al", "Al", "Al", "Al", "N", "N", "N", "N", "N", "N", "Ga", "Ga", "Ga", "Ga", "Ga", "Ga", "N", "N", "N", "N", "N", "N", "Al", "Al", "Al", "Al", "Al", "Al", "N", "N", "N", "N", "N", "N", "Ga", "Ga", "Ga", "Ga", "Ga", "Ga", "N", "N", "N", "N", "N", "N", "Al", "Al", "Al", "Al", "Al", "Al", "N", "N", "N", "N", "N", "N", "Ga", "Ga", "Ga", "Ga", "Ga", "Ga", "N", "N", "N", "N", "N", "N", "Al", "Al", "Al", "Al", "N", "Al", "Al", "N", "N", "N", "N", "N", "Pt", "Ta", "Pt", "Ta", "Ta", "Pt", "Pt", "Pt", "Pt", "Pt", "Pt", "Pt", "Pt", "Pt", "Ta", "Pt", "Ta", "Pt", "Pt", "Ta", "Pt", "Ta", "Pt", "Pt", "Pt", "Pt", "Pt", "Pt"], "cartesian_positions_angstrom": [[3.557, 3.822, -15.53], [-1.168, 9.298, -15.625], [1.157, 2.511, -15.362], [-3.478, 7.96, -15.491], [-0.082, 4.77, -14.8], [2.271, 6.085, -14.818], [1.046, 8.491, -14.052], [-1.445, 7.508, -13.449], [-0.541, 10.388, -13.152], [1.848, 3.811, -13.025], [-0.588, 2.474, -13.051], [1.56, 1.108, -12.926], [-1.657, 4.921, -12.587], [0.728, 6.24, -12.592], [-3.097, 9.1, -10.836], [-1.428, 8.049, -10.827], [4.621, 2.67, -10.754], [1.561, 2.888, -10.68], [-1.585, 2.734, -10.641], [-3.096, 5.38, -10.506], [-0.048, 5.446, -10.398], [0.024, 9.056, -10.039], [3.171, 3.626, -9.952], [-0.008, 3.61, -9.897], [1.589, 6.316, -9.843], [-1.607, 6.404, -9.866], [0.012, 9.066, -8.043], [3.155, 3.647, -8.008], [-0.018, 3.627, -7.944], [-1.586, 6.365, -7.924], [1.584, 6.341, -7.892], [-0.017, 10.869, -7.321], [1.586, 2.755, -7.293], [-1.535, 8.185, -7.286], [1.554, 8.181, -7.292], [1.577, 0.912, -7.556], [-0.015, 5.442, -7.28], [3.158, 5.423, -7.269], [1.572, 8.171, -5.385], [-1.539, 8.157, -5.353], [3.15, 5.447, -5.374], [-0.001, 5.446, -5.379], [-0.028, -0.023, -5.37], [1.573, 2.76, -5.357], [0.005, 9.078, -4.812], [-3.148, 9.078, -4.883], [1.573, 6.355, -4.826], [-1.574, 6.354, -4.822], [3.149, 3.63, -4.815], [-0.0, 3.633, -4.815], [0.0, 9.08, -2.846], [-3.145, 9.08, -2.846], [1.573, 6.356, -2.846], [-1.573, 6.356, -2.846], [3.145, 3.632, -2.846], [0.0, 3.632, -2.846], [1.573, 8.172, -2.178], [-1.573, 8.172, -2.178], [3.145, 5.448, -2.178], [0.0, 5.448, -2.178], [0.0, 0.0, -2.178], [1.573, 2.724, -2.178], [1.573, 8.172, -0.286], [-1.573, 8.172, -0.286], [3.145, 5.448, -0.286], [0.0, 5.448, -0.286], [0.0, 0.0, -0.286], [1.573, 2.724, -0.286], [0.0, 9.08, 0.286], [-3.145, 9.08, 0.286], [1.573, 6.356, 0.286], [-1.573, 6.356, 0.286], [3.145, 3.632, 0.286], [0.0, 3.632, 0.286], [0.0, 9.08, 2.252], [-3.145, 9.08, 2.252], [1.573, 6.356, 2.252], [-1.573, 6.356, 2.252], [3.145, 3.632, 2.252], [0.0, 3.632, 2.252], [1.573, 8.172, 2.919], [-1.573, 8.172, 2.919], [3.145, 5.448, 2.919], [0.0, 5.448, 2.919], [0.0, 0.0, 2.919], [1.573, 2.724, 2.919], [1.584, 8.164, 4.813], [-1.567, 8.158, 4.811], [3.14, 5.46, 4.806], [-0.0, 5.447, 4.822], [0.002, 0.004, 4.808], [1.566, 2.733, 4.807], [0.012, 9.073, 5.353], [-3.137, 9.088, 5.354], [1.572, 6.348, 5.429], [-1.568, 6.337, 5.416], [3.136, 3.653, 5.37], [-0.015, 3.632, 5.417], [0.017, 9.056, 7.291], [-3.113, 9.098, 7.294], [3.121, 3.687, 7.309], [-0.022, 3.642, 7.387], [1.564, 6.346, 7.407], [-1.56, 6.316, 7.404], [4.7, 2.738, 7.854], [-1.551, 8.165, 7.926], [1.578, 2.751, 7.974], [1.548, 8.158, 8.065], [0.029, 5.422, 8.124], [-1.581, 2.734, 8.156], [0.025, 0.055, 9.673], [-1.558, 8.099, 9.812], [1.602, 2.712, 9.843], [-3.139, 5.521, 9.98], [-3.126, 9.059, 10.12], [-0.044, 5.451, 10.06], [3.133, 5.442, 10.092], [-1.579, 6.362, 10.382], [-0.061, 9.178, 10.404], [3.182, 3.546, 10.516], [0.066, 3.562, 10.634], [1.525, 6.435, 10.762], [-3.118, 8.935, 12.168], [-0.611, 9.984, 12.163], [2.836, 4.21, 12.644], [0.327, 3.074, 12.628], [1.466, 6.516, 12.812], [-0.941, 5.233, 13.325], [-3.27, 6.472, 13.572], [-0.904, 7.846, 13.592], [2.446, 2.019, 14.406], [0.116, 0.646, 14.413], [-1.248, 2.978, 14.936], [1.135, 4.345, 14.972], [-0.143, 6.552, 15.925], [-2.512, 5.189, 15.922], [-2.514, 7.924, 15.974], [-0.167, 9.289, 15.971], [3.221, 3.42, 16.646], [0.844, 2.085, 16.682], [1.954, 5.657, 17.417], [-0.426, 4.317, 17.455], [-1.725, 6.576, 18.212], [0.626, 7.933, 18.222], [-4.104, 7.967, 18.255], [-1.748, 9.321, 18.285], [1.675, 3.4, 19.033], [-0.696, 2.027, 19.036], [-1.993, 4.298, 19.856], [0.39, 5.679, 19.818]]}, "structure_relaxed_in_r2scan": {"lattice_angstrom": [[4.718, 2.724, 0.0], [-4.718, 8.172, 0.0], [2.647, -0.099, 36.156]], "species": ["Ta", "Pt", "Pt", "Pt", "Ta", "Pt", "Ta", "Pt", "Pt", "Pt", "Pt", "Ta", "Pt", "Pt", "N", "Al", "Al", "Al", "Al", "Al", "Al", "N", "N", "N", "N", "N", "Ga", "Ga", "Ga", "Ga", "Ga", "N", "N", "N", "N", "Ga", "N", "N", "Al", "Al", "Al", "Al", "Al", "Al", "N", "N", "N", "N", "N", "N", "Ga", "Ga", "Ga", "Ga", "Ga", "Ga", "N", "N", "N", "N", "N", "N", "Al", "Al", "Al", "Al", "Al", "Al", "N", "N", "N", "N", "N", "N", "Ga", "Ga", "Ga", "Ga", "Ga", "Ga", "N", "N", "N", "N", "N", "N", "Al", "Al", "Al", "Al", "Al", "Al", "N", "N", "N", "N", "N", "N", "Ga", "Ga", "Ga", "Ga", "Ga", "Ga", "N", "N", "N", "N", "N", "N", "Al", "Al", "Al", "Al", "N", "Al", "Al", "N", "N", "N", "N", "N", "Pt", "Ta", "Pt", "Ta", "Ta", "Pt", "Pt", "Pt", "Pt", "Pt", "Pt", "Pt", "Pt", "Pt", "Ta", "Pt", "Ta", "Pt", "Pt", "Ta", "Pt", "Ta", "Pt", "Pt", "Pt", "Pt", "Pt", "Pt"], "cartesian_positions_angstrom": [[3.482, 3.868, -15.536], [-1.258, 9.328, -15.593], [1.093, 2.545, -15.36], [-3.572, 7.991, -15.49], [-0.141, 4.799, -14.806], [2.226, 6.097, -14.815], [0.941, 8.526, -14.021], [-1.513, 7.503, -13.431], [-0.59, 10.488, -13.163], [1.796, 3.835, -13.014], [-0.628, 2.5, -13.036], [1.551, 1.15, -12.92], [-1.704, 4.947, -12.612], [0.672, 6.265, -12.596], [-3.106, 9.109, -10.772], [-1.44, 8.052, -10.817], [4.623, 2.664, -10.752], [1.563, 2.907, -10.67], [-1.566, 2.739, -10.64], [-3.112, 5.364, -10.537], [-0.044, 5.451, -10.407], [0.015, 9.052, -10.018], [3.179, 3.631, -9.938], [-0.004, 3.626, -9.87], [1.596, 6.307, -9.824], [-1.612, 6.398, -9.861], [0.018, 9.06, -8.059], [3.16, 3.652, -8.018], [-0.018, 3.631, -7.95], [-1.586, 6.358, -7.943], [1.587, 6.337, -7.908], [-0.002, 10.872, -7.32], [1.59, 2.743, -7.291], [-1.544, 8.187, -7.289], [1.557, 8.177, -7.278], [1.582, 0.913, -7.676], [-0.013, 5.445, -7.262], [3.162, 5.423, -7.25], [1.572, 8.171, -5.391], [-1.549, 8.164, -5.371], [3.152, 5.444, -5.375], [-0.0, 5.447, -5.38], [-0.014, -0.018, -5.387], [1.576, 2.745, -5.371], [0.003, 9.079, -4.808], [-3.146, 9.078, -4.846], [1.576, 6.356, -4.81], [-1.574, 6.358, -4.811], [3.152, 3.625, -4.808], [0.006, 3.632, -4.805], [0.0, 9.08, -2.846], [-3.145, 9.08, -2.846], [1.573, 6.356, -2.846], [-1.573, 6.356, -2.846], [3.145, 3.632, -2.846], [0.0, 3.632, -2.846], [1.573, 8.172, -2.178], [-1.573, 8.172, -2.178], [3.145, 5.448, -2.178], [0.0, 5.448, -2.178], [0.0, 0.0, -2.178], [1.573, 2.724, -2.178], [1.573, 8.172, -0.286], [-1.573, 8.172, -0.286], [3.145, 5.448, -0.286], [0.0, 5.448, -0.286], [0.0, 0.0, -0.286], [1.573, 2.724, -0.286], [0.0, 9.08, 0.286], [-3.145, 9.08, 0.286], [1.573, 6.356, 0.286], [-1.573, 6.356, 0.286], [3.145, 3.632, 0.286], [0.0, 3.632, 0.286], [0.0, 9.08, 2.252], [-3.145, 9.08, 2.252], [1.573, 6.356, 2.252], [-1.573, 6.356, 2.252], [3.145, 3.632, 2.252], [0.0, 3.632, 2.252], [1.573, 8.172, 2.919], [-1.573, 8.172, 2.919], [3.145, 5.448, 2.919], [0.0, 5.448, 2.919], [0.0, 0.0, 2.919], [1.573, 2.724, 2.919], [1.584, 8.167, 4.821], [-1.568, 8.159, 4.823], [3.138, 5.463, 4.811], [-0.004, 5.449, 4.828], [-0.001, 0.006, 4.814], [1.566, 2.732, 4.814], [0.011, 9.078, 5.349], [-3.141, 9.088, 5.352], [1.569, 6.352, 5.413], [-1.569, 6.341, 5.414], [3.137, 3.656, 5.364], [-0.012, 3.634, 5.401], [0.012, 9.064, 7.299], [-3.123, 9.094, 7.306], [3.121, 3.691, 7.315], [-0.018, 3.647, 7.378], [1.562, 6.354, 7.398], [-1.559, 6.313, 7.427], [4.693, 2.74, 7.867], [-1.555, 8.169, 7.916], [1.576, 2.749, 7.954], [1.54, 8.16, 8.055], [0.039, 5.42, 8.109], [-1.579, 2.75, 8.118], [0.001, 0.071, 9.703], [-1.564, 8.103, 9.808], [1.599, 2.716, 9.832], [-3.145, 5.516, 9.993], [-3.13, 9.063, 10.122], [-0.038, 5.436, 10.071], [3.134, 5.46, 10.06], [-1.574, 6.356, 10.331], [-0.068, 9.176, 10.404], [3.15, 3.604, 10.46], [0.068, 3.547, 10.621], [1.534, 6.425, 10.765], [-3.118, 8.895, 12.168], [-0.552, 9.887, 12.219], [2.867, 4.126, 12.601], [0.332, 3.035, 12.636], [1.47, 6.486, 12.821], [-0.93, 5.21, 13.237], [-3.249, 6.424, 13.613], [-0.894, 7.805, 13.637], [2.442, 2.019, 14.407], [0.104, 0.639, 14.422], [-1.258, 2.981, 14.896], [1.119, 4.344, 14.943], [-0.142, 6.541, 15.945], [-2.522, 5.168, 15.941], [-2.518, 7.902, 15.99], [-0.167, 9.266, 15.979], [3.228, 3.384, 16.664], [0.86, 2.043, 16.684], [1.957, 5.628, 17.396], [-0.428, 4.296, 17.454], [-1.718, 6.528, 18.212], [0.636, 7.899, 18.24], [-4.098, 7.919, 18.265], [-1.741, 9.274, 18.29], [1.671, 3.366, 19.026], [-0.684, 2.003, 19.021], [-1.99, 4.256, 19.877], [0.395, 5.646, 19.851]]}}], "notes_on_the_results": {"notes": ["the search could add or remove atoms at the chemical potentials given, as if from a reservoir, and the interface energy includes what that gained; had the two crystals been their only source, with pure elements left over or the alloy's proportions shifted, the same cells would give 2.36 J/m², or less if those elements reacted in turn"]}, "run_times": ["structure search with the learned potential PET-MAD, 3 runs (150 to 170 atoms): 851 to 1,009 s each on 16 vCPUs (AMD EPYC).", "r²SCAN relaxation in our DFT code, 3 runs (150 to 170 atoms): 312 to 1,155 s each on 16 vCPUs (AMD EPYC).", "r²SCAN single point in our DFT code (156 atoms): 1,888 s on 16 vCPUs (Intel Xeon).", "r²SCAN single point in our DFT code, 2 runs (150 to 170 atoms): 459 to 539 s each on 16 vCPUs (Intel Xeon)."]}